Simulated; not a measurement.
{"step": "Si–H + H′₂ → Si–H′ + HH′", "site": "a dangling bond on Si, backed by two N and one O", "place": "1.9 Å into the amorphous Si₄O₅N₂ from interface 1, Si(001) under Si₄O₅N₂", "stack": "Si₄O₅N₂ on Si(001)", "series": ["a molecule that takes the H off one passivated site (at H150, a dangling bond on Si, backed by two N and one O) in a stack of Si₄O₅N₂ on Si(001), by the molecule", "the step X–H + H′₂ → X–H′ + HH′ (X is the site's own atom), at the dangling bonds in a stack of Si₄O₅N₂ on Si(001)"], "model": "The clean cell has 236 atoms and is 11.5 × 11.5 Å in the plane. It repeats 18 Å of Si and 11 Å of amorphous Si₄O₅N₂, with no vacuum. In the plane the Si has r²SCAN's lattice constant (a = 5.444 Å). The film is one small, fully bonded network of about 2.4 g/cm³, which stands in for the glass. The channel's atoms with one, two and three bonds to O or N number 4, 4 and 1 at interface 1, and 4, 5 and 3 at interface 2. The cell is one of 48 networks that were annealed by switching bonds under a model of springs, with six H atoms on chosen sorts of site. The learned potential PET-MAD relaxed the lowest, and r²SCAN chose among eight for a low energy, a clean gap, a small field in the channel and a usual density. The cell was aged until 47 anneals and pushes with PET-MAD proposed nothing that r²SCAN put 0.01 eV lower. r²SCAN then relaxed its atoms and its period. A real interface has many local structures, and this is only one.", "method": "Plane-wave PAW DFT in our DFT code, with waves that fade out about a cutoff of 510 eV and end at 561, the one k-point (¼, ¼, ¼) and 0.01 eV of Gaussian smearing. A model of springs sketched routes for this step, with its possible partners and the sides from which they meet. A learned potential followed those, and proposed 2 routes. The meta-GGA r²SCAN took a single point at each one's top, and relaxed the ends of the lowest 1, with all atoms free in a fixed lattice. It ran a climbing-image nudged elastic band of five inner images on 1 of them. The screened hybrid HSE06 then relaxed that route's ends and band again. The values in the double range-separated hybrid HISS are single points on HSE06's structures. The values in r²SCAN+rVV10 and the GGA RPBE are single points on r²SCAN's structures. The periodic images of each stage's fitted dipole are removed by this study's own model of layered dielectrics. Every functional's start, top and end were solved with a search for lower electronic states. This is one step at one site of one model, and another mechanism can be lower. The energies have no vibrations, tunnelling or temperature.", "known_errors": "Against 10 measured activation energies of H₂'s reaction with dangling bonds and of the H's loss, with zero-point terms, HSE06 was 0.35 eV off on average (16% of their size). That missed our marks, but beat predicting no change between like cases. The others' mean misses were: HISS 0.36 eV (17%), r²SCAN 0.39 eV (18%). At the Si and Ge of a channel, its barriers counted from H₂ in the gas were on average 0.33 eV too low (21%), and its energies to free an H atom 0.48 eV too high (18%). Some of the measured barriers count from H₂ dissolved in the oxide, which could move that first error by 0.1 eV (6%) either way. Those are all in Si, SiGe, SiC or SiO₂, and no other material's, passivant's or step's energy was checked. In 162 cases drawn at random, a wider search from another seed found a top over 0.1 eV lower in r²SCAN for 11, by up to 1.05 eV (65% of its barrier). In 124 cases, VASP's r²SCAN barrier on the same structures differed by 0.01 eV on average (0.9%).", "conventions": "The reaction energy is the end's less the start's. Each is this route's own local minimum, with the reactants or the products side by side, and their lowest form can lie well under it. Atoms keep their numbers in the clean stack, but for added ones and the site's own H, which follow those, and z runs across the layers. Each near atom is given in one periodic image, so a bond may cross the cell's edge. An IAO charge is an atom's charge in our DFT code's intrinsic atomic orbitals.", "bonds_in_HSE06": {"broken": ["Si149–H237", "H238–H239"], "formed": ["Si149–H238", "H237–H239"]}, "barrier_eV": {"HSE06": 2.76, "HISS": 2.92, "r²SCAN": 2.73, "r²SCAN+rVV10": 2.73, "RPBE": 2.71}, "reverse_barrier_eV": {"HSE06": 2.78, "HISS": 2.94, "r²SCAN": 2.74, "r²SCAN+rVV10": 2.73, "RPBE": 2.78}, "reaction_energy_eV": {"HSE06": -0.02, "HISS": -0.02, "r²SCAN": -0.01, "r²SCAN+rVV10": 0.0, "RPBE": -0.07}, "eV over the neutral passivated site alone and H₂ in the gas": {"start": {"HSE06": 0.03, "HISS": 0.01, "r²SCAN": -0.03, "r²SCAN+rVV10": -0.13, "RPBE": 0.19}, "top": {"HSE06": 2.79, "HISS": 2.93, "r²SCAN": 2.71, "r²SCAN+rVV10": 2.61, "RPBE": 2.9}, "end": {"HSE06": 0.01, "HISS": -0.01, "r²SCAN": -0.03, "r²SCAN+rVV10": -0.13, "RPBE": 0.12}}, "agreement_of_the_functionals": {"spread_of_the_barrier": "0.21 eV, or 8% of HSE06's barrier", "all_give_the_reaction_energy_one_sign": true}, "paths": {"HSE06": {"distance_along_it_angstrom": [0.0, 2.73, 3.53, 6.14, 9.09, 11.5, 12.97], "uncorrected_energy_eV": [0.0, -0.02, 0.01, 2.76, 0.21, 0.01, -0.02], "lengths_angstrom": {"Si149–H237": [1.46, 1.46, 1.46, 1.71, 3.49, 4.13, 3.88], "Si149–H238": [3.54, 3.86, 3.55, 1.66, 1.46, 1.46, 1.46], "H237–H239": [2.44, 2.44, 2.1, 0.98, 0.74, 0.74, 0.75], "H238–H239": [0.74, 0.75, 0.75, 1.12, 2.16, 2.4, 2.79]}}, "r²SCAN": {"distance_along_it_angstrom": [0.0, 4.16, 7.52, 10.51, 12.52, 13.85, 16.58], "uncorrected_energy_eV": [0.0, 0.01, 2.73, 0.21, 0.05, 0.01, -0.01], "lengths_angstrom": {"Si149–H237": [1.46, 1.46, 1.71, 3.66, 3.28, 4.17, 3.9], "Si149–H238": [3.61, 4.09, 1.66, 1.46, 1.46, 1.46, 1.46], "H237–H239": [2.65, 2.44, 0.98, 0.74, 0.74, 0.74, 0.74], "H238–H239": [0.74, 0.74, 1.12, 1.97, 2.75, 2.43, 2.87]}}}, "hydrogen's_vibrations_in_r²SCAN": {"moving_atoms_with_all_others_held": ["H237", "H238", "H239"], "harmonic_modes_per_cm": {"start": [110, 218, 240, 294, 312, 812, 959, 2297, 4399], "top": ["1319i", 600, 708, 834, 1280, 1337, 1710, 2026, 2169], "end": [38, 121, 159, 208, 243, 816, 954, 2302, 4402]}, "zero_point_energy_to_add_eV": {"barrier": {"H": 0.063, "D": 0.045}, "reverse_barrier": {"H": 0.088, "D": 0.062}, "reaction_energy": {"H": -0.025, "D": -0.017}}}, "rates": {"about": "Estimates as (kT/h) exp(−barrier/kT), with any zero-point term above, and with no entropy or tunnelling. They are for atoms that already lie as at that end, so the supply of a reactant isn't in them. A barrier under 0.15 eV has none, nor has a path with no top between its ends, or an end that is held or that lies over a dip. The isotope ratio is from the harmonic partition functions of the modes above. An error of 0.1 eV is a factor of 18 at 125 °C, and of 6 at 400 °C.", "forward at 125 °C": {"log10_per_second": {"HSE06": -22.8, "HISS": -24.8, "r²SCAN": -22.4, "r²SCAN+rVV10": -22.4, "RPBE": -22.2}, "spread_in_decades": 2.6, "rate_over_that_with_D_for_every_moving_H": 1.5}, "forward at 400 °C": {"log10_per_second": {"HSE06": -8.0, "HISS": -9.2, "r²SCAN": -7.8, "r²SCAN+rVV10": -7.8, "RPBE": -7.6}, "spread_in_decades": 1.6, "rate_over_that_with_D_for_every_moving_H": 1.8}, "reverse at 125 °C": {"log10_per_second": {"HSE06": -23.4, "HISS": -25.4, "r²SCAN": -22.9, "r²SCAN+rVV10": -22.8, "RPBE": -23.4}, "spread_in_decades": 2.6, "rate_over_that_with_D_for_every_moving_H": 1.5}, "reverse at 400 °C": {"log10_per_second": {"HSE06": -8.3, "HISS": -9.5, "r²SCAN": -8.0, "r²SCAN+rVV10": -8.0, "RPBE": -8.3}, "spread_in_decades": 1.5, "rate_over_that_with_D_for_every_moving_H": 1.8}}, "electrons_in_HSE06": {"gap of Si, eV": 1.13, "start": {"iao_charges": {"H237": -0.14, "H238": 0.0, "H239": -0.01, "Si149": 1.38}}, "top": {"iao_charges": {"H237": -0.14, "H238": -0.19, "H239": 0.17, "Si149": 1.44}}, "end": {"iao_charges": {"H237": 0.0, "H238": -0.14, "H239": 0.0, "Si149": 1.38}}}, "ends_in_HSE06": {"start": [{"atom": "H237", "bonds_angstrom": {"Si149": 1.462}}, {"atom": "H238", "bonds_angstrom": {"H239": 0.744}}, {"atom": "H239", "bonds_angstrom": {"H238": 0.744}}, {"atom": "Si149", "bonds_angstrom": {"H237": 1.462, "O197": 1.624, "N126": 1.737, "N128": 1.776}, "bond_angles_degrees": [104.6, 107.2, 108.4, 108.6, 109.6, 118.2]}], "end": [{"atom": "H237", "bonds_angstrom": {"H239": 0.745}}, {"atom": "H238", "bonds_angstrom": {"Si149": 1.463}}, {"atom": "H239", "bonds_angstrom": {"H237": 0.745}}, {"atom": "Si149", "bonds_angstrom": {"H238": 1.463, "O197": 1.624, "N126": 1.738, "N128": 1.777}, "bond_angles_degrees": [104.2, 107.0, 108.5, 108.8, 109.9, 118.3]}]}, "near_atoms_in_HSE06_angstrom": {"start": {"H239": [-1.91, -0.68, -0.57], "H237": [0.26, 0.28, 0.01], "H238": [-1.74, -1.39, -0.71], "Si149": [1.25, 0.49, -1.04], "O197": [0.4, 0.39, -2.42], "O190": [-0.27, 0.84, 2.45], "O196": [2.19, 0.1, 1.65], "N128": [2.59, -0.65, -0.79], "N126": [1.91, 2.09, -0.91], "Si161": [1.32, 1.22, 2.4], "O215": [-0.48, 3.12, -0.11], "Si175": [1.12, 3.15, 0.15], "Si179": [3.12, -0.94, 0.81], "O218": [1.41, 2.67, 1.68], "O223": [-2.48, 2.08, -1.35], "O205": [0.14, -2.65, -2.59], "Si111": [-0.11, 0.2, -3.97], "H146": [1.18, -2.21, 3.43], "Si178": [3.8, -0.58, -1.97], "Si165": [3.49, 2.35, -1.51], "O206": [-4.55, 0.51, -0.24], "O217": [-1.29, -0.56, 4.46], "N132": [-2.43, -4.07, -0.35], "N131": [3.86, 1.04, -2.52], "O191": [-4.59, -2.3, 0.04], "Si180": [-3.99, -3.55, -0.9], "O222": [-3.93, -2.89, -2.38], "Si147": [-2.03, -4.98, 1.15], "O186": [-1.95, -4.55, 2.72]}, "top, those over 0.1 Å from the start": {"H239": [0.0, 0.0, 0.0], "H237": [0.0, 0.98, 0.06], "H238": [0.36, -0.96, -0.44], "Si149": [1.19, 0.36, -1.0], "O197": [0.32, 0.43, -2.38], "O196": [2.09, 0.07, 1.57], "N126": [1.88, 2.0, -0.88]}, "end, those over 0.1 Å from the start": {"H239": [-1.2, -1.96, 0.86], "H237": [-0.99, -1.52, 1.42], "H238": [0.24, 0.27, 0.01]}}, "run_times": ["r²SCAN relaxation in our DFT code (236 atoms): 60 s on 16 vCPUs (AMD EPYC).", "r²SCAN single point with a search for lower states in our DFT code, 4 runs (236 to 238 atoms): 87 to 130 s each on 16 vCPUs (AMD EPYC, Intel Xeon).", "sketches of the reaction's routes from a model of springs: 5 s on 2 vCPUs (AMD EPYC).", "searches for saddles and their ends with a learned potential, and not DFT (238 atoms): 78 s on one shared H100.", "r²SCAN single point in our DFT code, 2 runs (238 atoms): 28 to 33 s each on 16 vCPUs (AMD EPYC).", "r²SCAN relaxation of a reaction's end in our DFT code, 2 runs (238 atoms): 72 to 154 s each on 16 vCPUs (AMD EPYC, Intel Xeon).", "r²SCAN elastic band in our DFT code (238 atoms): 999 s on 16 vCPUs (AMD EPYC).", "HSE06 relaxation in our DFT code (236 atoms): 245 s on 16 vCPUs (AMD EPYC).", "HSE06 single point with a search for lower states in our DFT code, 4 runs (236 to 238 atoms): 28 to 29 s each on one H200.", "HSE06 relaxation of a reaction's end in our DFT code, 2 runs (238 atoms): 14 to 21 s each on one H200.", "HSE06 elastic band in our DFT code (238 atoms): 120 s on one H200.", "HISS single point with a search for lower states in our DFT code, 4 runs (236 to 238 atoms): 42 to 48 s each on one H200.", "RPBE single point with a search for lower states in our DFT code, 4 runs (236 to 238 atoms): 75 to 128 s each on 16 vCPUs (AMD EPYC, Intel Xeon).", "r²SCAN+rVV10 single point with a search for lower states in our DFT code, 4 runs (236 to 238 atoms): 77 to 316 s each on 16 vCPUs (AMD EPYC, Intel Xeon).", "r²SCAN displacements of hydrogen in our DFT code, 3 runs (238 atoms): 301 to 468 s each on 16 vCPUs (AMD EPYC, Intel Xeon)."]}